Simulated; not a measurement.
{"formula": "SrAuSi2", "space_group": "P2_1/m", "property": "electric field gradients and quadrupole couplings", "method": {"name": "r²SCAN", "program": "dft", "known_error": "These runs use's own PAW data, which differ from the ground state's."}, "notes": ["The gradients are for atoms at rest. Vzz is the tensor's principal value of largest size. A coupling is the size of eQVzz/h, for the isotope's tabulated quadrupole moment Q (Stone, IAEA, INDC(NDS)-0833, 2021). A site's number counts its element's sites in the structure's order.", "Spin–orbit coupling is left out, which can move the gradients at and beside Au. In our tests it moved some heavy elements' by next to nothing, and Bi's in Bi₂Se₃ by over half."], "caution": "Some of these results are doubtful; see the notes after them.", "structure": {"cell": {"a": 4.502, "b": 4.034, "c": 9.429, "beta": 100.84}, "sites": [["Sr", "2e", 0.0793, 0.25, 0.2015], ["Au", "2e", 0.3832, 0.25, 0.6608], ["Si", "2e", 0.467, 0.25, 0.9307], ["Si", "2e", 0.8173, 0.25, 0.5116]], "relaxed_in": "r²SCAN", "starting_structure": "a calculated one from the Alexandria database"}, "values": {"sites": {"Sr": {"Vzz_1e21_V_per_m2": 1.94, "asymmetry": 0.42, "isotope": "87Sr", "quadrupole_coupling_size_MHz": 14.3, "highest_NQR_line_MHz": 2.35}, "Au": {"Vzz_1e21_V_per_m2": 15.9, "asymmetry": 0.71, "Vzz_axis": "along b", "isotope": "197Au", "quadrupole_coupling_size_MHz": 210, "highest_NQR_line_MHz": 114}, "Si1": {"Vzz_1e21_V_per_m2": 1.78, "asymmetry": 0.54}, "Si2": {"Vzz_1e21_V_per_m2": -3.71, "asymmetry": 0.35}}}, "ground_state": {"method": "r²SCAN", "program": "dft", "energy_above_hull_meV_per_atom": 87, "magnetic_order": "none"}, "notes_on_the_results": {"notes": ["By Löwdin's projections in the DFT code, Au's d orbitals hold 9.55 electrons, and dxy + dx²−y² − (dxz + dyz)/2 − dz² is −0.01, with z along the axis of Vzz. These counts move charge from anions to cations, so they compare only between sites with like neighbours, and to about 0.03 electron. A positive imbalance makes Vzz more positive, but uneven p orbitals, which aren't counted, often outweigh it.", "The gradient at Au is less sure than the known error says. Those of linear gold(I) were 11 to 38% too small, and those of square-planar gold(III) up to 1.9 mm/s off, most of all where the measured one is near zero.", "At Sr, Si1 and Si2, a coarser mesh of k-points may change the gradient by up to a quarter, or by 0.04 × 10²¹ V/m² where it is small."]}, "run_times": {"this_property": ["r²SCAN single point with electric field gradients (8 atoms, 2,310 k-points): 2.4 min on 4 vCPUs (Intel Xeon).", "r²SCAN single point with electric field gradients on a coarser k-mesh as a check (8 atoms, 1,170 k-points): 78 s on 4 vCPUs (Intel Xeon).", "r²SCAN single point (8 atoms, 528 k-points): 10 s on 16 vCPUs (AMD EPYC).", "Together these used 17 vCPU-minutes."]}}